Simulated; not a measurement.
{"formula": "Ni2Ir", "space_group": "I4/mmm", "property": "plasma frequency and Fermi velocity", "method": {"name": "r²SCAN", "program": "The DFT code and BoltzTraP2 26.3.1", "known_error": "In our tests on 28 metals, its plasma frequencies missed the measured ones by 13% in the median and were mostly too high, most of all in the magnets Fe and FeSn, at 1.7 and 2.6 times the measured."}, "notes": ["BoltzTraP2 interpolated the bands from 525 irreducible k-points. The sums over the Fermi surface are at 300 K, without spin–orbit coupling. The plasma frequency is Drude's, unscreened. All electrons are taken to have one mean free path λ, which isn't calculated. Correlations that make electrons heavier are left out.", "These are the figures of the magnetic order that is given, and can change much with that order.", "The remaining notes are on the crystal's structure and ground state.", "r²SCAN can give a metal moments that are too large, or that the real one lacks, and can choose the wrong order."], "values": {"plasma_frequency_eV": 6.67, "rms_fermi_velocity_1e5_m_per_s": 4.54, "resistivity_times_mean_free_path_1e-16_ohm_m2": 5.69, "lowest_plasma_frequency_eV": 4.95, "highest_plasma_frequency_eV": 7.38, "resistivity_times_mean_free_path_along_best_axis_1e-16_ohm_m2": 4.66, "resistivity_times_mean_free_path_along_worst_axis_1e-16_ohm_m2": 10.2, "spin_polarisation_of_current_percent": 5}, "structure": {"cell": {"a": 2.609, "c": 10.603}, "sites": [["Ni", "4e", 0, 0, 0.3297], ["Ir", "2a", 0, 0, 0]], "relaxed_in": "r²SCAN", "starting_structure": "a calculated one from the Alexandria database"}, "ground_state": {"method": "r²SCAN", "program": "dft", "energy_above_hull_meV_per_atom": 73, "magnetic_order": "ferromagnetic"}, "notes_on_the_results": {"notes": ["The plasma frequency is 7.38 eV in the ab plane and 4.95 along c, with a root mean square of 6.67.", "The resistivity times λ is 4.66 × 10⁻¹⁶ Ω m² in the ab plane and 10.2 along c, with a harmonic mean of 5.69.", "The mean plasma frequency is 4.83 eV for the majority spin and 4.61 eV for the minority spin, which add in squares. In these sums the two spins have 0.31 and 0.69 states per eV and atom, with root-mean-square velocities of 5.90 and 3.77 × 10⁵ m/s. With one relaxation time, the current's spin polarisation is 5%, in favour of the majority spin.", "The remaining notes are on the crystal's structure and ground state.", "Another structure of this formula, one from Alexandria in space group Cmcm, lies 26 meV per atom below the crystal."]}, "run_times": {"this_property": ["r²SCAN single point with band energies, 2 runs (3 atoms, 6,400 k-points, spin-polarised): 31 s (bands at 180 k-points) and 37 s (bands at 320 k-points) on 4 vCPUs (AMD EPYC).", "r²SCAN single point with band energies (3 atoms, 6,400 k-points, bands at 525 k-points, spin-polarised): 9 s on 16 vCPUs (AMD EPYC).", "BoltzTraP2, band interpolation and Boltzmann transport, 2 runs (3 atoms, 13 bands): 31 s (180 irreducible k-points) and 31 s (525 irreducible k-points) on 4 vCPUs (AMD EPYC).", "Together these used 11 vCPU-minutes."]}}